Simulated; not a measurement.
{"formula": "EuYbH2Br2", "space_group": "P4mm", "property": "band gap", "method": {"name": "HSE06, without phonons or spin–orbit coupling", "program": "our DFT code", "known_error": "In our tests on three rock-salt chalcogenides of divalent europium, HSE06's gap was 1 to 1.5 eV narrower than the measured one, and we have no test on its other compounds."}, "notes": ["The least direct gap is taken within one spin.", "With divalent europium this gap depends on the code: VASP's is usually about 0.3 eV narrower than our DFT code's.", "HSE06's band edges were sought on its k-mesh, at points where the ground state's bands lie at or near their edges, and where its own levels pointed to a narrower gap. So a place that symmetry doesn't fix is usually taken from those bands, and is only rough.", "HSE06 with spin–orbit coupling isn't set up here for magnets.", "Spin–orbit coupling, which is left out, may change this gap.", "Coordinates of k are in the reciprocal axes of the conventional cell.", "The remaining notes are on the crystal's structure and ground state.", "r²SCAN can make the volume of a compound of divalent Eu 5% too small. r²SCAN binds trivalent Yb too weakly, by about 0.6 eV for each Yb atom beyond its usual error, and divalent YbCl₂ by 0.4, in our tests against measurement.", "r²SCAN puts europium's and ytterbium's filled 4f states too high, so the real gap may be much wider than r²SCAN's.", "r²SCAN can choose the wrong magnetic order, or give one to a crystal that really has none."], "caution": "The crystal's structure or ground state is in some doubt; see the notes after the results.", "values": {"band_gap_eV": 2.49, "gap_type": "indirect", "valence_top_at": "near k = (0.27, 0, 0.5)", "conduction_bottom_at": "M", "least_direct_gap_eV": 2.54, "least_direct_gap_at": "M", "band_gap_with_spin_orbit_eV": null}, "structure": {"cell": {"a": 3.937, "c": 7.821}, "sites": [["Eu", "1a", 0, 0, 0], ["Yb", "1b", 0.5, 0.5, 0.3386], ["H", "2c", 0.5, 0, 0.1783], ["Br", "1a", 0, 0, 0.5], ["Br", "1b", 0.5, 0.5, 0.83]], "relaxed_in": "r²SCAN", "starting_structure": "a calculated one from the Open Quantum Materials Database"}, "ground_state": {"method": "r²SCAN", "program": "our DFT code", "energy_above_hull_meV_per_atom": 17, "band_gap_eV": 0.43, "band_gap_with_spin_orbit_eV": 0.0, "magnetic_order": "ferromagnetic", "kind_of_order_is_decided_in_this_method": false}, "notes_on_the_results": {"notes": ["Both edges belong to the majority spin.", "The remaining notes are on the crystal's structure and ground state.", "The magnetic order is undecided, since the lowest states are too close to rank with confidence."]}, "run_times": {"this_property": ["Our DFT code, HSE06 single point with band energies (6 atoms, 64 k-points, bands at 2 k-points, spin-polarised): 88 s on 16 vCPUs (Intel Xeon)."]}}